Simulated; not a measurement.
{"formula": "FeRh2Al3", "space_group": "P4/mmm", "property": "relaxed structure and formation energy", "method": {"name": "r²SCAN", "program": "dft", "known_error": "On magnetic metals in our tests, it missed measured formation enthalpies by 0.08 eV per atom and volumes by 2% on average. Its competing phases and elements may have used any of our builds. Put on one zero, their energies agreed within 0.13 meV per atom in nine of ten, but about one magnetic run in fifty ended in another state."}, "notes": ["A learned potential took the relaxation's first steps, and DFT finished it. No distortion of lower symmetry was looked for, except any that an order of spins or orbitals brings, so the crystal may be unstable against one.", "The hull is built from a list of measured and predicted phases of these elements, in the same method. Most of those were relaxed by a learned potential and then loosely by DFT, which in a few left the potential's cell as it was.", "In our tests the cohesive energies of 22 transition metals missed by 0.4 eV per atom on average, and a compound carries its elements' errors in proportion.", "The states at the Fermi level are averaged over about 0.1 eV.", "A label such as Al1 counts that element's sites, in the structure's order.", "The formation energy is relative to ferromagnetic bcc Fe, fcc Rh and fcc Al.", "Our list of phases has no other structure of this formula, so none was compared.", "r²SCAN puts the magnetic metals Cr, Fe and Co too low in energy beside many of their compounds, so one that has been made can seem unstable, most of all where that element is among its competing phases. In our tests, the formation energies of CoSb, Co₂P, Zr₂Co, HfCo₂, FeGe, FeSi and Cr₃Si lay about 0.1 to 0.2 eV per atom above measured ones, but those of Pt's alloys with Cr or Fe (CrPt₃, FePt, FePt₃ and Fe₃Pt) lay about as far below.", "r²SCAN can give a metal moments that are too large, or that the real one lacks, and can choose the wrong order."], "caution": "Some of these results are doubtful; see the notes after them.", "values": {"formation_energy_eV_per_atom": -0.838, "energy_above_hull_meV_per_atom": 22, "cohesive_energy_eV_per_atom": 5.22, "band_gap_eV": 0.0, "states_at_fermi_level_per_eV_per_atom": 0.33, "unenhanced_sommerfeld_coefficient_mJ_per_K2_per_mol_of_atoms": 0.77, "density_g_per_cm3": 7.31, "volume_Å3_per_atom": 12.97, "magnetic_order": "antiferromagnetic", "kind_of_order_is_decided_in_this_method": true, "net_moment_μB_per_formula_unit": 0.0, "dimensions_of_bonding": 3, "is_polar": false, "nearest_neighbours_Å": {"Fe–Al": 2.54, "Rh–Al": 2.57}, "neighbours": {"Fe": "8 Al at 2.54 Å, 4 Fe at 2.94 Å and 2 Rh at 3.00 Å", "Rh": "8 Al (4 at 2.57 and 4 at 2.58 Å), 5 Rh (4 at 2.94 and 1 at 3.02 Å) and 1 Fe at 3.00 Å", "Al1": "8 Rh at 2.57 Å and 4 Al at 2.94 Å", "Al2": "4 Fe at 2.54 Å, 4 Rh at 2.58 Å and 5 Al at 2.94 Å"}, "lowest_mixture_of_other_formulas": [{"formula": "RhAl", "space_group": "Pm-3m", "share_of_atoms": 0.556, "formation_energy_eV_per_atom": -1.167, "structure_is_from": "the Materials Project"}, {"formula": "Fe2Al", "space_group": "P-3m1", "share_of_atoms": 0.25, "formation_energy_eV_per_atom": -0.227, "structure_is_from": "Alexandria"}, {"formula": "Rh2Al5", "space_group": "P6_3/mmc", "share_of_atoms": 0.194, "formation_energy_eV_per_atom": -0.797, "structure_is_from": "the Materials Project"}], "energy_above_that_mixture_meV_per_atom": 22}, "structure": {"cell": {"a": 2.936, "c": 9.024}, "sites": [["Fe", "1a", 0, 0, 0], ["Rh", "2g", 0, 0, 0.3324], ["Al", "1d", 0.5, 0.5, 0.5], ["Al", "2h", 0.5, 0.5, 0.1629]], "relaxed_in": "r²SCAN", "before_relaxation": {"source": "a calculated one from the Alexandria database", "space_group": "P4/mmm", "cell": {"a": 2.956, "c": 8.869}, "sites": [["Fe", "1a", 0, 0, 0], ["Rh", "2g", 0, 0, 0.3298], ["Al", "1d", 0.5, 0.5, 0.5], ["Al", "2h", 0.5, 0.5, 0.1521]]}}, "notes_on_the_results": {"notes": ["The relaxed crystal is itself among the listed phases, one from Alexandria.", "In its magnetic order, a distortion strains the crystal by up to 0.9%, which is averaged out in the structure that is given."]}, "run_times": {"relaxation_and_ground_state": ["The learned potential PET-OMat, first guess at the structure, which DFT may not use (6 atoms): 11 s on 4 vCPUs (AMD EPYC).", "r²SCAN single point, 29 runs: from 7 s (6 atoms, 432 k-points, light settings) to 37 s (12 atoms, 200 k-points, spin-polarised, light settings) on 4 vCPUs (AMD EPYC), summing to 7.8 min.", "r²SCAN single point, 6 runs (spin-polarised): from 9 s (12 atoms, 576 k-points) to 45 s (24 atoms, 128 k-points, light settings) on 16 vCPUs (AMD EPYC), summing to 2.1 min.", "r²SCAN relaxation, 9 runs (spin-polarised): from 9 s (6 atoms, 486 k-points, 5 steps) to 16 s (12 atoms, 576 k-points, 4 steps) on 16 vCPUs (AMD EPYC), summing to 1.9 min.", "r²SCAN single point with band energies (12 atoms, 576 k-points, bands at 251 k-points, spin-polarised): 23 s on 16 vCPUs (AMD EPYC).", "Together these used 1.7 vCPU-hours."]}}